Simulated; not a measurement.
{"formula": "Cs3TeF", "space_group": "Pm-3m", "property": "refractive index and optical absorption", "method": {"name": "r²SCAN+rVV10 by independent particles, moved to HSE06's gap, without excitons, local fields, phonons or spin–orbit coupling", "program": "dft", "known_error": "In our tests on 54 crystals with direct gaps over 1.2 eV, it missed the refractive index measured below the gap by 3% on average, while Abbe numbers were about a quarter too high, and absorption near the edge was often only half the measured."}, "notes": ["The onsets share the error of HSE06's gap. In our tests on 150 semiconductors to which it gave 1 to 4 eV, HSE06 missed the measured gap by 0.3 eV on average, and was up to about 1 eV too narrow in ionic ones.", "The remaining notes are on the crystal's structure and ground state.", "The gap in r²SCAN+rVV10 is typically 20 to 30% too narrow, by our tests.", "With spin–orbit coupling a gap in r²SCAN+rVV10 is usually too narrow, so it needn't be nearer the real one than the gap without."], "caution": "Some of these results are doubtful; see the notes after them.", "values": {"refractive_index_at_long_wavelengths": 1.97, "electronic_permittivity": 3.87, "refractive_index_at_589_nm": 2.08, "abbe_number": 11, "onset_of_direct_absorption_at_1_per_μm_eV": 3.18, "onset_above_band_gap_eV": 0.02, "onset_of_direct_absorption_at_10_per_μm_eV": 3.56, "direct_absorption_at_589_nm_per_μm": 0, "efficiency_of_an_ideal_solar_cell_0.5_μm_thick_by_direct_absorption_percent": 2.9}, "structure": {"cell": {"a": 5.775}, "sites": [["Cs", "3c", 0, 0.5, 0.5], ["Te", "1a", 0, 0, 0], ["F", "1b", 0.5, 0.5, 0.5]], "relaxed_in": "r²SCAN+rVV10", "starting_structure": "a calculated one from the Alexandria database"}, "ground_state": {"method": "r²SCAN+rVV10", "program": "dft", "energy_above_hull_meV_per_atom": 0, "magnetic_order": "none"}, "notes_on_the_results": {"notes": ["Every transition is moved up by 0.41 eV, which makes the least direct gap 3.16 eV, as in HSE06. That is also its band gap.", "The transition across r²SCAN+rVV10's least direct gap, at Γ, is allowed: its Kane energy 2|p|²/m is 2.42 eV, as a mean over polarisations. Several states lie at each end, and the Kane energy is summed over those at one end.", "Up to 10 eV, the mean ε₂, smoothed by 0.1 eV, has peaks of 6.9 at 4.8 eV and 2.8 at 7.5 eV.", "Sunlight (AM1.5G) offers 1.2 mA/cm² above the band gap of 3.16 eV, of which a film 500 nm thick on a mirror, with no reflection at its front, absorbs 1.1. With only the radiative loss of a perfect absorber with that gap, a film's efficiency would be 2.9%.", "Spin–orbit coupling, which is left out, narrows the least direct gap by 0.24 eV, and may move the onsets by as much."]}, "run_times": {"this_property": ["HSE06 single point with band energies (5 atoms, 54 k-points, bands at 1 k-point): 7 s on 16 vCPUs (Intel Xeon).", "r²SCAN+rVV10 single point with independent-particle optics (5 atoms, 5×5×5 k-mesh, 58 bands, k·p interpolation between the k-points): 13 s on 4 vCPUs (Intel Xeon).", "r²SCAN+rVV10 single point with independent-particle optics (5 atoms, 5×5×5 k-mesh, 1 k-point for the optics, 14 empty bands): 10 s on 4 vCPUs (Intel Xeon).", "Together these used 3.4 vCPU-minutes."]}}